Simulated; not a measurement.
{"formula": "HfZr2Fe3", "space_group": "P4/mmm", "property": "altermagnetism and spin splitting", "method": {"name": "r²SCAN", "program": "dft", "known_error": "Its classing of a given order agreed with a second analysis for all 137 antiferromagnets in our tests, so it is as sure as the calculated order and structure."}, "notes": ["The values leave out spin–orbit coupling.", "The remaining notes are on the crystal's structure and ground state.", "r²SCAN puts the magnetic metals Cr, Fe and Co too low in energy beside many of their compounds, so one that has been made can seem unstable, most of all where that element is among its competing phases.", "r²SCAN can give a metal moments that are too large, or that the real one lacks, and can choose the wrong order."], "values": {"is_altermagnet": false, "largest_spin_moment_within_a_sphere_μB": 1.38}, "structure": {"cell": {"a": 3.182, "c": 9.413}, "sites": [["Hf", "1a", 0, 0, 0], ["Zr", "2g", 0, 0, 0.3321], ["Fe", "1d", 0.5, 0.5, 0.5], ["Fe", "2h", 0.5, 0.5, 0.1645]], "relaxed_in": "r²SCAN", "starting_structure": "a calculated one from the Alexandria database"}, "ground_state": {"method": "r²SCAN", "program": "dft", "energy_above_hull_meV_per_atom": 118, "magnetic_order": "antiferromagnetic"}, "notes_on_the_results": {"notes": ["In the calculated order, spins are opposed in all of the Fe2–Fe2 pairs at 3.10 Å and in all of the Fe1–Fe2 pairs at 3.16 Å. An element's sites are numbered as they come in the structure. The real crystal's pattern can be another.", "It isn't an altermagnet, since a translation takes one spin's atoms to the other's, which makes the two spins' bands the same at every k-point. None of the orders that were searched is one."]}}